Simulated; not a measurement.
{"formula": "BiSeI", "space_group": "Pnma", "property": "an insulator's band gap by Slater's half-occupation idea, a semilocal stand-in for GW", "method": {"name": "the DFT-1/2 method, starting from the crystal as relaxed in r²SCAN+rVV10", "program": "VASP 6.6.1; Quantum ESPRESSO 7.5 for the free atoms' tabulated potentials", "run_in": "PBEsol-1/2", "in_general": "Ferreira, Marques and Teles's method (2008) adds to PBEsol the change in an atom's potential on losing half an electron, cut off to give the widest gap. It is self-consistent, without spin–orbit coupling. Against Tran and Blaha's measured gaps (2017), ours average 0.3 eV too wide for 32 semiconductors (at worst 1.0), and too narrow for five wide-gap oxides (0.5), seven wide-gap halides (1.0), and copper(I) oxide and halides (0.9). Quantum ESPRESSO's atomic code gives that change in the potential, and VASP the levels. Our own scripts trim the change, add it to the PAW data, choose the shells and radii, and find the band edges.", "caveats": ["Its base functional and its rule for d shells were kept here partly because the alternatives overshot measured gaps further, and this crystal may have been among those compared."]}, "structure": {"cell": {"a": 8.795, "b": 4.226, "c": 10.663}, "sites": [["Bi", "4c", 0.1256, 0.25, 0.1285], ["Se", "4c", 0.3313, 0.25, 0.4511], ["I", "4c", 0.0152, 0.25, 0.6735]], "relaxed_in": "r²SCAN+rVV10", "starting_structure": "a measured one from the Crystallography Open Database"}, "values": {"band_gap_in_PBEsol-1/2_in_eV": 2.61, "excess_of_the_least_direct_gap_over_the_band_gap_in_PBEsol-1/2_in_eV": 0.01}, "notes_on_the_results": {"notes": ["Band gap in PBEsol-1/2, by VASP, on the structure that r²SCAN+rVV10 gave: 2.61 eV, indirect, from a point near k = (0.02, 0, 0.45) to a point near k = (0.34, 0, 0.41). At their nearest, the two edges' k-points lie 0.23 Å⁻¹ apart. The least direct gap is 2.63 eV, at a point near k = (0.22, 0, 0.33). Here k is in the reciprocal axes of the conventional cell.", "In plain PBEsol, the valence top's projection on the atoms' orbitals is 46% I p and 43% Se p. Half an electron was taken from each of I 5p and Se 4p.", "The radii were scanned on a coarser k-mesh, where plain PBEsol gives a gap of 1.43 eV. With I 5p's potential cut off at 1.88, 2.20 and 2.58 Å, the gap is 2.51, 2.61 and 2.49 eV, against 1.80 without it, so 2.19 Å was taken, at the peak of a curve through those. With Se 4p's potential cut off at 1.65, 1.93 and 2.26 Å, the gap is 2.51, 2.61 and 2.51 eV, against 1.80 without it, so 1.93 Å was taken.", "With the correction, the projection is 47% Se p and 41% I p at the valence top, and 73% Bi p at the conduction bottom. Spin–orbit coupling, which is left out, would lower a bottom of Bi p and narrow the gap.", "Band gap in r²SCAN+rVV10 itself, by our DFT code in the ground state: 1.81 eV, indirect, from a point near k = (0.01, 0, 0.42) to a point near k = (0.3, 0.01, 0.38)."]}, "run_times": {"this_calculation": ["VASP, PBEsol-1/2 ground state and band-edge search, with the coarser runs that choose the correction (12 atoms, 36 k-points): 13 min on 16 vCPUs (AMD EPYC)."]}}